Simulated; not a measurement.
{"formula": "Hf10Sn7", "space_group": "P-31m", "property": "Mössbauer parameters", "of": {"nucleus": "119Sn"}, "method": {"name": "r²SCAN", "program": "dft", "known_error": "In our tests its isomer shifts missed 27 measured ones by 0.12 mm/s on average, and its splittings were typically a quarter off, and too large for tin(II)."}, "notes": ["The parameters are for atoms at rest. Velocities are for the γ ray of 23.87 keV. The splitting has the sign of eQVzz, for the excited level's tabulated quadrupole moment Q of −132 mb (Stone, IAEA, INDC(NDS)-0833, 2021). A site's number counts its element's sites in the structure's order.", "The isomer shift is against CaSnO₃ or SnO₂, from the density at the nucleus by a straight line that is fitted to the measured shifts of 27 sites. How well it ranks similar crystals hasn't been tested.", "Spin–orbit coupling is left out, which can move the gradients at and beside Hf and Sn. In our tests it moved some heavy elements' by next to nothing, and Bi's in Bi₂Se₃ by over half."], "structure": {"cell": {"a": 8.554, "c": 5.86}, "sites": [["Hf", "2c", "1/3", "2/3", 0], ["Hf", "2d", "1/3", "2/3", 0.5], ["Hf", "6k", 0.2673, 0, 0.2723], ["Sn", "1a", 0, 0, 0], ["Sn", "6k", 0.3883, 0, 0.7588]], "relaxed_in": "r²SCAN", "starting_structure": "a guess, made by putting other elements into another crystal's structure, and relaxing or resizing it with learned potentials"}, "values": {"sites": {"Sn1": {"isomer_shift_mm_per_s": 1.89, "quadrupole_splitting_mm_per_s": 0.27, "Vzz_1e21_V_per_m2": -3.27, "asymmetry": 0, "Vzz_axis": "along c"}, "Sn2": {"isomer_shift_mm_per_s": 1.6, "quadrupole_splitting_mm_per_s": -0.74, "Vzz_1e21_V_per_m2": 8.55, "asymmetry": 0.51, "Vzz_axis": "towards a neighbouring Hf"}}, "mean_isomer_shift_mm_per_s": 1.65}, "ground_state": {"method": "r²SCAN", "program": "dft", "energy_above_hull_meV_per_atom": 9, "magnetic_order": "none"}, "notes_on_the_results": {"notes": ["By Löwdin's projections, Sn1's valence shell holds 1.28 s and 3.09 p electrons, of which the p orbital along the axis of Vzz holds 1.11 electrons, and the two across it 0.99 each on average; Sn2's valence shell holds 1.26 s and 3.09 p electrons, of which the p orbital along the axis of Vzz holds 0.97 electrons, and the two across it 1.06 each on average. These counts move charge from anions to cations, so they compare only between sites with like neighbours, and to about 0.03 electron. In our tests an imbalance of under 0.2 electron followed the gradient poorly. In a few test crystals an s electron was worth about +3.6 mm/s of shift, and a p electron −0.4."]}, "run_times": {"this_property": ["r²SCAN single point with electric field gradients, 2 runs (17 atoms): 33 s (324 k-points) and 44 s (588 k-points) on 16 vCPUs (Intel Xeon).", "r²SCAN single point (17 atoms, 324 k-points): 35 s on 16 vCPUs (Intel Xeon).", "Together these used 30 vCPU-minutes."]}}